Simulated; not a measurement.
{"reaction": "GaH2(iPr) → GaH3 + propene", "what": "β-Hydride elimination from iPr in dihydrido(isopropyl)gallium, in the gas", "ligands": {"iPr": "isopropyl"}, "about": "Each species is calculated as one uncharged molecule in vacuum, in its lowest form found, whatever its form in a real solid, liquid or vapour. Molecules are chosen to fill series, and some have never been made.", "series": ["β-Hydride elimination from iPr in MH2(iPr), in the gas", "β-Hydride elimination from X in GaH2X, in the gas", "β-Hydride elimination from iPr in Ga(iPr)Z2, in the gas"], "method": {"program": "The DFT code, in Gaussian basis sets, with all electrons and scalar relativity (X2C).", "structures": "Shapes, conformers and spins were searched with the learned potential OrbMol-v2. The lowest few of each spin were then relaxed in PBE0-D3(BJ), which also gave the harmonic vibrations. That used x2c-TZVPPall on C and H, and the energies' basis on other atoms.", "energies": "Single points on those structures, each with a search for lower electronic states, in x2c-TZVPPall (quadruple zeta from K on) with added diffuse functions, and with no counterpoise correction. Open shells are unrestricted, and so is a singlet where that lowers it. Each species has the spin that is lowest in ωB97M-V, which is the main method. ωB97M(2) is a double hybrid.", "CCSD(T)": "On restricted Hartree–Fock orbitals, in x2c-TZVPPall, plus MP2's change on going to x2c-QZVPPall with added diffuse functions. Hf to Hg instead have cc-pwCVTZ-PP and cc-pwCVQZ-PP, with core potentials. The valence is correlated, with any shells just under it, and the rest is frozen. It isn't extrapolated to a complete basis.", "thermal_terms": "An ideal gas at 1 bar, of rigid rotors with PBE0-D3(BJ)'s unscaled harmonic vibrations. The entropy of modes under about 100 cm⁻¹ is damped by Grimme's formula. Only one conformer counts, so entropies and free energies of floppy molecules are rough. All the methods share these terms, and the spin–orbit shift.", "charges_and_bond_orders": "Intrinsic charges and spin populations come from the DFT code's own form of intrinsic atomic orbitals, and bond orders are Wiberg–Mayer indices in similar orbitals.", "spin_orbit_coupling": "Only degenerate radicals' first-order lowering is counted, from their PBE0 orbitals, or for a free atom from the DFT code's built-in PBE atom."}, "check_against_measurements": "This kind of step is unchecked, as the check had no such case. On 16 measured enthalpies of reductive elimination (of H2, CH4, SiH4 or a halogen, mostly from groups 13 and 14), ωB97M-V is off by a mean of 11 kJ/mol (3.7%), and passes the marks that were set beforehand.", "check_of_the_search": "Of 139 random reactions that were searched again, with 2.5 times the effort and other random starts, 0 of 263 species and 2 of 32 saddles came out over 4 kJ/mol lower. The largest fall in a barrier was 41 kJ/mol (13%). The reaction enthalpies moved by a mean of 0.1 kJ/mol (0.04%). That leaves out 1 whose repeat hadn't ended.", "products_less_reactants": {"enthalpy_at_298_K_kJ_per_mol": {"ωB97M-V": 91.6, "PBE0-D3(BJ)": 103.5, "r²SCAN-D4": 95.4, "ωB97M(2)": 94.5, "CCSD(T)": 93.3}, "agreement": "The 5 values agree on its sign. They span 12 kJ/mol, or 13% of ωB97M-V's.", "its_parts_kJ_per_mol": {"ωB97M-V electronic energy": 107.7, "spin–orbit shift": 0.0, "PBE0-D3(BJ) zero-point energy": -18.6, "heating to 298 K": 2.5}, "PBE0-D3(BJ)_entropy_at_298_K_J_per_mol_K": 139, "ωB97M-V_Gibbs_energy_at_1_bar_kJ_per_mol": {"298 K": 50, "500 K": 21, "700 K": -7}, "D3(BJ)_dispersion's_part_of_PBE0's_value_kJ_per_mol": 8.1}, "barrier": {"path": "One step, in the reactant's spin, in which a hydrogen moves from the ligand's β carbon to the centre, through a four-membered ring. No other mechanism was searched, and one may be faster.", "search": "It's the lowest found in 16 tries with the learned potential OrbMol-v2, refined in PBE0-D3(BJ). It was followed downhill to both sides in PBE0-D3(BJ) too.", "check_against_measurements": "A check on 9 measured activation energies (of β-hydride elimination from alkyls of B, Al and Ga, and of the decay of SiH4, Si2H6 and GeH4) missed its marks, as only 5 gave a saddle in PBE0. With ωB97M-V added for such saddles, 9 of the same cases give one, and ωB97M-V is off by a mean of 10 kJ/mol (6.3%), and most on Si2H6, whose saddle lies under its products. Its changes between like molecules are 83% off, and too few are clear for a verdict.", "from_the_separate_reactants_to_the_saddle_without_tunnelling": {"enthalpy_at_298_K_kJ_per_mol": {"ωB97M-V": 133.8, "PBE0-D3(BJ)": 126.3, "r²SCAN-D4": 112.4, "ωB97M(2)": 134.5, "CCSD(T)": 131.9}, "agreement": "The 5 values agree on its sign. They span 22 kJ/mol, or 17% of ωB97M-V's.", "its_parts_kJ_per_mol": {"ωB97M-V electronic energy": 145.3, "spin–orbit shift": 0.0, "PBE0-D3(BJ) zero-point energy": -9.0, "heating to 298 K": -2.5}, "PBE0-D3(BJ)_entropy_at_298_K_J_per_mol_K": -14, "ωB97M-V_Gibbs_energy_at_1_bar_kJ_per_mol": {"298 K": 138, "500 K": 140, "700 K": 142}, "D3(BJ)_dispersion's_part_of_PBE0's_value_kJ_per_mol": -0.6}, "saddle_in_PBE0-D3(BJ)": {"imaginary_wavenumber_cm⁻¹": 850, "breaking": [{"bond": "C–H", "length_Å": 1.669, "order": 0.31}, {"bond": "Ga–C", "length_Å": 2.152, "order": 0.53}], "forming": [{"bond": "Ga–H", "length_Å": 1.665, "order": 0.56}], "moving_hydrogen's_intrinsic_charge_e": -0.06, "centre's_intrinsic_charge_e": 0.35, "atoms_Å": "Ga 0.000 0.000 0.000; H 1.072 0.572 -0.941; H -1.082 -1.085 -0.117; C -0.434 3.026 0.340; C -0.891 1.721 0.936; C -0.155 1.095 1.960; H -0.769 3.876 0.944; H 0.655 3.072 0.281; H -0.819 3.169 -0.670; H -1.957 1.519 0.923; H 0.744 -0.224 1.473; H 0.766 1.548 2.311; H -0.658 0.469 2.686"}}, "rates": {"method": "Transition-state theory for this one path, with no tunnelling or recrossing. It's capped where the step or its reverse would outrun the collisions of hard spheres 5 Å across. It's the forward rate alone, in the high-pressure limit, so a small molecule at a reactor's pressure can be far slower, and a surface far faster. The rates aren't checked against measurements, and an error of 10 kJ/mol changes one 8-fold at 300 °C. The methods share their entropies, whose error can be tenfold too, and isn't in the spread.", "200 °C": {"log10_of_the_rate_per_s": {"ωB97M-V": -2.4, "PBE0-D3(BJ)": -1.6, "r²SCAN-D4": -0.1, "ωB97M(2)": -2.5, "CCSD(T)": -2.2}, "spread_across_methods_in_powers_of_ten": 2.4, "in_ωB97M-V": {"set_by": "the saddle", "ΔH_kJ_per_mol": 133, "log10_of_the_prefactor_of_exp(−ΔH/RT)_per_s": 12.3}}, "300 °C": {"log10_of_the_rate_per_s": {"ωB97M-V": 0.3, "PBE0-D3(BJ)": 0.9, "r²SCAN-D4": 2.2, "ωB97M(2)": 0.2, "CCSD(T)": 0.4}, "spread_across_methods_in_powers_of_ten": 2.0, "in_ωB97M-V": {"set_by": "the saddle", "ΔH_kJ_per_mol": 133, "log10_of_the_prefactor_of_exp(−ΔH/RT)_per_s": 12.3}}, "400 °C": {"log10_of_the_rate_per_s": {"ωB97M-V": 2.2, "PBE0-D3(BJ)": 2.7, "r²SCAN-D4": 3.8, "ωB97M(2)": 2.1, "CCSD(T)": 2.3}, "spread_across_methods_in_powers_of_ten": 1.7, "in_ωB97M-V": {"set_by": "the saddle", "ΔH_kJ_per_mol": 132, "log10_of_the_prefactor_of_exp(−ΔH/RT)_per_s": 12.4}}}, "species": [{"species": "GaH2(iPr)", "name": "dihydrido(isopropyl)gallium", "formula": "C3H9Ga", "spin": "singlet", "starts_relaxed": {"by the learned potential": 24, "by DFT, until clearly higher": 2}, "in_PBE0-D3(BJ)": {"bonds_to_the_centre": [{"ligand": "H", "count": 2, "distances_Å": {"Ga–H": 1.562}, "bond_order": 0.94, "relaxed_force_constant_N_per_m": 218, "ligand's_intrinsic_charge_e": -0.16}, {"ligand": "iPr", "count": 1, "distances_Å": {"Ga–C": 1.974}, "bond_order": 0.87, "relaxed_force_constant_N_per_m": 217, "ligand's_intrinsic_charge_e": -0.26}], "angles_degrees": {"C–Ga–H": [120], "H–Ga–H": [119]}, "centre's_charge_e": {"intrinsic": 0.59, "Bader": 1.2}, "dipole_moment_D": 0.77, "highest_filled_level_eV": -7.18, "orbital_gap_eV": 5.72, "zero_point_energy_kJ_per_mol": 277.1, "entropy_at_298_K_J_per_mol_K": 344, "strongest_harmonic_infrared_bands_[cm⁻¹,km/mol]": [[613, 96], [760, 192], [1946, 457], [3020, 94], [3081, 63]], "atoms_Å": "Ga 0.000 0.000 0.000; H -1.403 0.116 0.678; H 0.085 -0.270 -1.537; C 2.857 -0.447 0.442; C 1.644 0.231 1.068; C 1.458 -0.175 2.526; H 2.747 -1.535 0.437; H 3.017 -0.133 -0.591; H 3.770 -0.222 1.004; H 1.810 1.318 1.040; H 0.612 0.334 2.992; H 2.351 0.055 3.117; H 1.283 -1.251 2.622"}}, {"species": "GaH3", "name": "gallium trihydride", "formula": "H3Ga", "spin": "singlet", "starts_relaxed": {"by the learned potential": 16, "by DFT, until clearly higher": 3}, "in_PBE0-D3(BJ)": {"bonds_to_the_centre": [{"ligand": "H", "count": 3, "distances_Å": {"Ga–H": 1.554}, "bond_order": 0.95, "relaxed_force_constant_N_per_m": 228, "ligand's_intrinsic_charge_e": -0.16}], "angles_degrees": {"H–Ga–H": [120]}, "centre's_charge_e": {"intrinsic": 0.47, "Bader": 1.18}, "dipole_moment_D": 0.0, "highest_filled_level_eV": -8.59, "orbital_gap_eV": 6.77, "zero_point_energy_kJ_per_mol": 49.2, "entropy_at_298_K_J_per_mol_K": 218, "strongest_harmonic_infrared_bands_[cm⁻¹,km/mol]": [[732, 157], [766, 275], [1989, 496]], "atoms_Å": "Ga 0.000 0.000 0.000; H 0.301 0.939 -1.200; H 1.107 -0.299 1.048; H -1.408 -0.639 0.152"}}, {"species": "propene", "name": "propene", "formula": "C3H6", "smiles": "C=CC", "spin": "singlet"}], "run_times": ["search over shapes, conformers and spins, with the learned potential OrbMol-v2, 3 runs (4 to 13 atoms): 14 to 44 s each on 4 vCPUs (AMD EPYC).", "PBE0-D3(BJ) relaxations and vibrations, in the DFT code, 3 runs (4 to 13 atoms): 12 to 163 s each on 4 vCPUs (AMD EPYC).", "single points in four functionals, with PBE0's charges and bond orders, in the DFT code, 4 runs (4 to 13 atoms): 22 to 108 s each on 4 vCPUs (AMD EPYC).", "CCSD(T) in a triple-zeta basis, and MP2 in a quadruple-zeta one, in the DFT code, 2 runs (13 atoms): 32 to 33 s each on 16 vCPUs (AMD EPYC).", "CCSD(T) in a triple-zeta basis, and MP2 in a quadruple-zeta one, in the DFT code (4 atoms): 6 s on 4 vCPUs (AMD EPYC).", "CCSD(T) in a triple-zeta basis, and MP2 in a quadruple-zeta one, in the DFT code (9 atoms): 7 s on 8 vCPUs (AMD EPYC).", "search for the saddle point, with the learned potential OrbMol-v2 (13 atoms): 142 s on 4 vCPUs (AMD EPYC).", "PBE0-D3(BJ) saddle search and vibrations, in the DFT code (13 atoms): 254 s on 4 vCPUs (AMD EPYC)."]}